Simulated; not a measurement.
{"formula": "ZnO", "space_group": "P6_3mc", "property": "point defect", "of": {"defect": "interstitial Mg"}, "method": {"name": "r²SCAN supercell at one k-point, searched from several starting structures in PBEsol, corrected for its size, and set against HSE06's band edges, with the energies of the states that are stable or nearly so from a larger supercell of 140 atoms", "program": "VASP 6.6.1, with our DFT code for the band edges and the permittivity, and pydefect 0.10.1 for the correction", "known_error": "This sort of defect wasn't checked systematically, but donors' levels deeper than 0.1 eV were 0.4 eV from measured ones on average, and anion vacancies' 0.6 eV; formation energies were 0.5 eV off for Schottky and Frenkel pairs, nearly all in halides, and a like calculation of neutral oxygen vacancies was 0.8 eV off; those tests had no larger supercell."}, "notes": ["Charges from +2 to 0 were calculated, in a supercell of 72 atoms whose images lie 9.7 Å apart. There, at one mean-value k-point, away from Γ, VASP relaxed seven defect structures with PBEsol, and then, with r²SCAN, the best at each charge that the defect held. A relaxation stops, often at its first step in the second functional, once it is predicted to gain under 4 meV more in the first or 8 meV in the second, and that gain is counted. One that runs out of steps may have up to 50 meV left. The size correction (after Kumagai and Oba) uses a static permittivity of 8.8 to 9.7 by axis.", "Only its likeliest places were calculated, so a lower one may have been missed. Only the nearest neighbours are listed, so longer bonds may be left out. HSE06 often makes so wide a gap too narrow, by a few tenths of an eV or, in the widest, by over 2 eV, so levels may lie further from one edge or both than is given, and one just inside the true gap may be missed. The edges' error also passes into the formation energies of charged states, and of those with a shallow or localised carrier.", "The remaining notes are on the crystal's structure and ground state.", "The gap of an oxide of Zn, Cd, In or tetravalent Sn in r²SCAN is often half the real one."], "caution": "Some of these results are doubtful; see the notes after them.", "values": {"host_band_gap_eV": 2.53, "stable_charges": [2, 1, 0], "further_charges_may_be_stable": true, "transition_levels": [{"charges": "+2/+1", "above_valence_band_eV": 2.4, "below_conduction_band_eV": 0.13, "kind": "shallow donor"}, {"charges": "+1/0", "above_valence_band_eV": 2.49, "below_conduction_band_eV": 0.03, "kind": "shallow donor"}], "formation_energy_with_fermi_level_at_valence_band_top_eV": {"+2": -1.71, "+1": 0.68, "0": 3.18}, "formation_energy_with_fermi_level_in_mid_gap_eV": 0.81, "growth_for_these_energies": {"favours_the_defect": "most", "chemical_potentials_from_elements_at_0_K_eV": {"Mg": -2.67}, "in_equilibrium_with": ["elemental Zn", "solid MgO from the Materials Project"]}}, "structure": {"cell": {"a": 3.235, "c": 5.212}, "sites": [["Zn", "2b", "1/3", "2/3", 0], ["O", "2b", "1/3", "2/3", 0.3795]], "relaxed_in": "r²SCAN", "starting_structure": "a measured one from the Crystallography Open Database"}, "ground_state": {"method": "r²SCAN", "program": "our DFT code", "energy_above_hull_meV_per_atom": 0, "magnetic_order": "none"}, "notes_on_the_results": {"notes": ["Aligned by the mean electrostatic potential, HSE06's valence-band top lies 0.92 eV below r²SCAN's, and its conduction-band bottom 0.38 eV above r²SCAN's, whose gap is 1.23 eV with the supercell's settings. Unless it is said below, a deep level stays put while those edges move, so its depth changes by that edge's shift.", "With r²SCAN, VASP also relaxed the states that are stable or nearly so in a larger supercell, of 140 atoms whose images lie 12.4 Å apart, and corrected them likewise. That changed their energies by −0.16 eV at +2. The results include those changes, while the structures and any other state's energy are the first cell's. Counting from the valence-band top, the first cell alone gave (+2/+1) shallow, about 0.13 eV from the conduction-band bottom by a hydrogen-like model; (+1/0) shallow, about 0.034 eV from the conduction-band bottom by a hydrogen-like model. A still larger cell might move the formation energy by up to as much again, either way.", "The level (+2/+1) is shallow: no deeper state of its electron was found by a search that began in PBEsol, and a hydrogen-like model with a calculated band mass of 0.2 free-electron masses binds it by roughly 0.13 eV. The level (+1/0) is shallow: no deeper state of its electron was found by a search that began in PBEsol, and a hydrogen-like model with a calculated band mass of 0.2 free-electron masses binds it by roughly 0.034 eV.", "At a charge of +2, it has 5 O at 1.93 to 2.18 Å, and one Zn atom has moved 0.9 Å away from it.", "From its element at 0 K, whatever else that would form, it costs 2.67 eV less.", "No run was made at a negative charge, since the search stops where PBEsol shows no level of the defect's own for more electrons, so such a state isn't ruled out.", "O₂ is taken as no richer than at 1000 K and 1 bar, and all else is at 0 K. With the Fermi level less than 0.86 eV above the valence-band top its energy is below zero, so it would form until it had pushed the Fermi level back.", "The functionals r²SCAN and HSE06 agree that this defect can turn positive (a donor level), and that it is stable at a charge of +2, +1 and 0. A level counts here however deep it is, and needn't dope the crystal. Further charges may be stable in each. Of the levels that can be compared, (+2/+1) differs most: r²SCAN and HSE06 make it shallow by the same hydrogen-like model, and differ by under 1% of the gap. These results aren't independent: the hybrid starts from r²SCAN's structures and spins and tries no other charge, and r²SCAN takes HSE06's band edges. The defect wasn't calculated in DD-RSH-CAM.", "Across a series of dopants between the atoms in this crystal, r²SCAN and HSE06 agree on the trend of the levels that both give as values. Among 7 dopants, 15 pairs of those levels have the same charges and lie at least 5% of the gap apart in some functional, and both put 15 of these pairs in the same order. That leaves out any level that one of them doesn't settle, on which they may agree less. On whether a dopant can turn positive, negative, both or neither anywhere in the gap, they agree for 7 of the 7 whose stable charges both give. DD-RSH-CAM has too few of those levels to be compared."]}, "run_times": {"this_property": ["Our DFT code, r²SCAN single point (4 atoms, 245 k-points): 4 s on 4 vCPUs (Intel Xeon Platinum 8488C).", "Our DFT code, HSE06 single point with band energies (4 atoms, 405 k-points, bands at 1 k-point): 16 s on 16 vCPUs (AMD EPYC).", "Our DFT code, r²SCAN single point with band energies (4 atoms, 486 k-points, bands at 4 k-points): 6 s on 4 vCPUs (Intel Xeon Platinum 8488C).", "Our DFT code, r²SCAN DFPT Γ-point phonons, permittivity and Born charges with their ground state (4 atoms, 600 k-points, further k-points of its own for the field's response): 44 s on 4 vCPUs (Intel Xeon).", "pydefect, finite-size charge corrections, 7 runs: 2 to 3 s each on 4 vCPUs (Intel Xeon), summing to 15 s.", "Its runs, timed or not, include those on the perfect crystal, and any on an element, but not those behind its hull of competing phases."]}}